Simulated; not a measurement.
{"formula": "BaIn3Bi2", "space_group": "C2/m", "property": "electric field gradients and quadrupole couplings", "method": {"name": "r²SCAN+rVV10", "program": "dft", "known_error": "In our tests on 74 crystals, 83 quadrupole couplings of various elements lay typically 10% from the measured ones, and within 25% four times in five, though small ones can be far off."}, "notes": ["The gradients are for atoms at rest. Vzz is the tensor's principal value of largest size. A coupling is the size of eQVzz/h, for the isotope's tabulated quadrupole moment Q (Stone, IAEA, INDC(NDS)-0833, 2021, and for Bi arXiv:2503.19488). A site's number counts its element's sites in the structure's order. The gradients are calculated with harder PAW data than usual, which can change the gradients at elements other than Bi by about a tenth.", "Spin–orbit coupling is left out, which can move the gradients at and beside In and Bi. In our tests it moved some heavy elements' by next to nothing, and Bi's in Bi₂Se₃ by over half."], "caution": "Some of these results are doubtful; see the notes after them.", "structure": {"cell": {"a": 18.57, "b": 4.609, "c": 10.177, "beta": 117.2}, "sites": [["Ba", "4i", 0.1233, 0, 0.2279], ["In", "4i", 0.0536, 0, 0.6962], ["In", "4i", 0.2852, 0, 0.1154], ["In", "4i", 0.4266, 0, 0.5386], ["Bi", "4i", 0.2026, 0, 0.6498], ["Bi", "4i", 0.443, 0, 0.0911]], "relaxed_in": "r²SCAN+rVV10", "starting_structure": "a calculated one from the Alexandria database"}, "values": {"sites": {"Ba": {"Vzz_1e21_V_per_m2": -1.0, "asymmetry": 0.25, "isotope": "137Ba", "quadrupole_coupling_size_MHz": 5.72, "highest_NQR_line_MHz": 2.89}, "In1": {"Vzz_1e21_V_per_m2": -5.57, "asymmetry": 0.94, "isotope": "115In", "quadrupole_coupling_size_MHz": 104, "highest_NQR_line_MHz": 16.0}, "In2": {"Vzz_1e21_V_per_m2": -4.92, "asymmetry": 0.8, "isotope": "115In", "quadrupole_coupling_size_MHz": 91.8, "highest_NQR_line_MHz": 14.5}, "In3": {"Vzz_1e21_V_per_m2": 7.76, "asymmetry": 0.51, "isotope": "115In", "quadrupole_coupling_size_MHz": 145, "highest_NQR_line_MHz": 23.6}, "Bi1": {"Vzz_1e21_V_per_m2": -14.3, "asymmetry": 0.26, "Vzz_axis": "at 32° to its shortest bond (to In)", "isotope": "209Bi", "quadrupole_coupling_size_MHz": 146, "highest_NQR_line_MHz": 24.3}, "Bi2": {"Vzz_1e21_V_per_m2": 24.2, "asymmetry": 0.56, "Vzz_axis": "towards a neighbouring Bi", "isotope": "209Bi", "quadrupole_coupling_size_MHz": 247, "highest_NQR_line_MHz": 40.1}}}, "ground_state": {"method": "r²SCAN+rVV10", "program": "dft", "energy_above_hull_meV_per_atom": 91, "magnetic_order": "none"}, "notes_on_the_results": {"notes": ["By Löwdin's projections, Bi1's p orbital along the axis of Vzz holds 1.15 electrons, and the two across it 1.09 each on average; Bi2's p orbital along the axis of Vzz holds 1.05 electrons, and the two across it 1.15 each on average. These counts move charge from anions to cations, so they compare only between sites with like neighbours, and to about 0.03 electron. In our tests an imbalance of under 0.2 electron followed the gradient poorly.", "At Ba, In1, In2 and In3, a coarser mesh of k-points may change the gradient by up to a quarter, or by 0.04 × 10²¹ V/m² where it is small.", "Where the asymmetry is near 1, Vzz's sign and axis say little.", "The remaining notes are on the crystal's structure and ground state.", "Another structure of this formula, one from Alexandria in space group C2/m too but with its atoms arranged differently, lies 30 meV per atom below the crystal."]}, "run_times": {"this_property": ["r²SCAN+rVV10 single point with electric field gradients, 2 runs (12 atoms, 800 eV cutoff): 35 s (225 k-points) and 2.2 min (512 k-points) on 16 vCPUs.", "r²SCAN+rVV10 single point (12 atoms, 225 k-points): 40 s on 16 vCPUs (Intel Xeon).", "Together these used 55 vCPU-minutes."]}}